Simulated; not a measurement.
{"formula": "PbFe2Cl8", "space_group": "C2/m", "property": "magnetic ordering temperature, exchange couplings and magnons", "method": {"name": "r²SCAN+U+rVV10 (U = 2.5 eV on Fe) fit to collinear orders' energies, with a classical Monte Carlo", "program": "The DFT code and UppASD 6.0.2", "known_error": "On oxides and fluorides with a U it was mostly too low, and came within a quarter of the measured ordering temperature for 7 of 9 in our first test but only 1 of 11 in a second, where it gave 0.1 to 2 times the measured one, and it was far too high for a ferromagnetic iodide."}, "notes": ["These values belong to the calculated collinear order, which may well not be the real one, and another order would have others.", "The couplings are from the energies of collinear orders, with the relaxed crystal held. 19 runs were made, in cells of up to 22 atoms. The k-meshes have 18 to 48 points.", "The model leaves out anisotropy, which can hold a collinear order against a small gain.", "The Curie–Weiss temperature is much rougher than an ordering temperature, and can have the wrong sign where couplings compete.", "A coupling's neighbours are the number of such pairs that an atom of its first site has, on average.", "With the same couplings, quantum spins S would have mean-field and Curie–Weiss temperatures (S + 1)/S times as large as these classical ones.", "With a U the couplings and magnons may still be too strong. Classical spins order too low, which can hide that in the temperature.", "The values leave out spin–orbit coupling.", "The remaining notes are on the crystal's structure and ground state.", "In our tests on five chlorides and bromides, the gap in r²SCAN with a U was up to 1.5 eV too narrow.", "r²SCAN+U+rVV10 can choose the wrong magnetic order, or give one to a crystal that really has none."], "caution": "Some of these results are doubtful; see the notes after them.", "structure": {"cell": {"a": 12.684, "b": 7.167, "c": 6.976, "beta": 104.16}, "sites": [["Pb", "2a", 0, 0, 0], ["Fe", "4i", 0.2036, 0, 0.6797], ["Cl", "4i", 0.1747, 0, 0.351], ["Cl", "4i", 0.3791, 0, 0.7896], ["Cl", "8j", 0.1189, 0.2382, 0.7821]], "relaxed_in": "r²SCAN+U+rVV10 (U = 2.5 eV on Fe)", "starting_structure": "a calculated one from the Alexandria database"}, "values": {"neel_temperature_K": null, "mean_field_temperature_K": null, "curie_weiss_temperature_K": -58, "model_keeps_the_order": false, "magnon_bandwidth_meV": null, "mean_spins_with_what_they_induce_μB": {"Fe": 5.0}, "chief_couplings": [{"pair": "Fe–Fe", "distance_Å": 4.69, "neighbours": 2, "spins": "parallel", "J_meV": -0.21}, {"pair": "Fe–Fe", "distance_Å": 5.16, "neighbours": 1, "spins": "opposed", "J_meV": -1.49}, {"pair": "Fe–Fe", "distance_Å": 5.62, "neighbours": 2, "spins": "parallel", "J_meV": -1.43}, {"pair": "Fe–Fe", "distance_Å": 6.98, "neighbours": 2, "spins": "parallel", "J_meV": -0.28}, {"pair": "Fe–Fe", "distance_Å": 7.17, "neighbours": 2, "spins": "parallel", "J_meV": -0.38}, {"pair": "Fe–Fe", "distance_Å": 7.28, "neighbours": 4, "spins": "opposed", "J_meV": -1.03}, {"pair": "Fe–Fe", "distance_Å": 7.61, "neighbours": 1, "spins": "opposed", "J_meV": -3.92}, {"pair": "Fe–Fe", "distance_Å": 7.75, "neighbours": 1, "spins": "opposed", "J_meV": -0.88}, {"pair": "Fe–Fe", "distance_Å": 8.49, "neighbours": 1, "spins": "opposed", "J_meV": -0.02}, {"pair": "Fe–Fe", "distance_Å": 8.95, "neighbours": 4, "spins": "opposed", "J_meV": -0.01}]}, "ground_state": {"method": "r²SCAN+U+rVV10", "program": "dft", "energy_above_hull_meV_per_atom": 64, "magnetic_order": "antiferromagnetic"}, "notes_on_the_results": {"notes": ["They are fitted to E = −Σ J e·e over pairs of unit vectors, so a positive J favours parallel spins. There are 10 couplings, out to 8.9 Å, which take in those of longer bonds. The fit has no separate term for one bond within that reach, at 8.83 Å, so its coupling is either missing or taken in by others. The fit misses the energies by 0.01 meV per spin, where those energies span 10 meV per spin.", "All of one atom's couplings add up to: Fe +5.88 meV. In such a sum each counts as positive where it favours this order. In the model, parallel spins lie 10 meV per spin above this order, with the structure held.", "Cooled in UppASD, the model ends in a spiral or canted state, 0.38 meV per spin below this order. That gain is 11.5% of the cooled state's energy. In that state the Fe–Fe pairs at 5.62 Å that are parallel in this order have a mean cosine of +0.31, and the Fe–Fe pairs at 7.28 Å that are opposed in this order have a mean cosine of −0.31.", "In a classical Monte Carlo (UppASD) the cooled state orders at 11 K, against 26 K in mean field. Since that state isn't the collinear order that was calculated, neither of its temperatures is given as a value.", "The remaining notes are on the crystal's structure and ground state.", "The crystal's relaxation moved far from the starting structure.", "Another structure of this formula, one built by analogy with a form of SrFe₂Cl₈, in space group C2/c, lies 10 meV per atom below the crystal."]}, "run_times": {"this_property": ["r²SCAN+U+rVV10 single point, 17 runs (22 atoms, spin-polarised): from 6 s to 24 s (both of those: 24 k-points) on 16 vCPUs, summing to 3.7 min.", "r²SCAN+U+rVV10 single point, 2 runs (11 atoms, 48 k-points, spin-polarised): 25 to 35 s each on 4 vCPUs (Intel Xeon).", "UppASD, classical Heisenberg Monte Carlo temperature scan with the model's ground state (4 spins and 40 couplings per cell, supercells of some thousands of spins): 52 s on 16 vCPUs (AMD EPYC).", "Together these used 77 vCPU-minutes."]}}